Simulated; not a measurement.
{"formula": "BaMgCoF6", "space_group": "C2/c", "property": "surface energy and band edges", "of": {"face": "(1 1 1)", "terminations": ["F, with F at 0.33 Å and Co at 0.63 Å beneath it as cut", "F, with F at 0.35 Å and Mg at 0.61 Å beneath it as cut"]}, "method": {"name": "r²SCAN+U (U = 2.3 eV on Co) on a slab, with HSE06 for the band edges that are marked so", "program": "dft", "known_error": "Magnets with a gap are untested, and on ten faces of other crystals ionisation energies were on average 0.8 eV too low in r²SCAN and 0.4 eV off in HSE06, and up to 1.7 and 1.1 too low. No slab in those tests had a U."}, "notes": ["The slab was started in the crystal's magnetic order, and no other was tried at the face.", "The band edges are the crystal's own, and leave out the face's states in the gap, which either side may hold.", "The moments are sizes, for each element's outermost atoms, however deep those lie. Each is within a sphere whose radius is about 0.4 of its atom's shortest bond, so a change in that bond at the face changes the value by that alone.", "The cut parts a slightly buckled plane of atoms, and a face that ends in the whole plane can have very different values.", "The cut breaks 4.7 Co–F (2.04 to 2.05 Å), 4.7 Mg–F (1.99 Å) and 3.1 Ba–F (2.61 Å) bonds per nm², for the two new faces together.", "The slab's two sides differ, so its energy and stress are their means, and any pair of numbers is in the order of the terminations.", "The slab is bare and stoichiometric. A learned potential (PET-OMat) chose its cut and starting positions, from which r²SCAN+U relaxed it, with its middle held. A reconstruction may have been missed.", "The remaining notes are on the crystal's structure and ground state.", "The crystal's structure is within 0.1 Å of space group P-31c.", "In our tests on five chlorides and bromides, the gap in r²SCAN with a U was up to 1.5 eV too narrow. We have tested no fluoride, whose gap may be several eV too narrow.", "r²SCAN+U can choose the wrong magnetic order, or give one to a crystal that really has none.", "With a U, an order of the d orbitals can distort a crystal far more than it really does."], "caution": "Some of these results are doubtful; see the notes after them.", "structure": {"cell": {"a": 5.33, "b": 9.277, "c": 11.127, "beta": 90.07}, "sites": [["Ba", "4a", 0, 0, 0], ["Mg", "4e", 0, 0.3344, 0.25], ["Co", "4e", 0, 0.667, 0.25], ["F", "8f", 0.1167, 0.4964, 0.3524], ["F", "8f", 0.1815, 0.1906, 0.3508], ["F", "8f", 0.1936, 0.1864, 0.8503]], "relaxed_in": "r²SCAN+U (U = 2.3 eV on Co)", "starting_structure": "a calculated one from the Alexandria database", "slab": {"atoms": 90, "thickness_A": 21.4, "surface_cell": {"a": 5.33, "b": 12.35, "gamma": 77.5}}}, "values": {"mean_surface_energy_J_per_m2": 0.67, "ionisation_energy_eV": [6.18, 6.33], "electron_affinity_eV": [2.19, 2.34], "ionisation_energy_hse06_eV": [6.65, 6.84], "electron_affinity_hse06_eV": [1.5, 1.69], "empty_surface_states_below_conduction_bottom_eV": 0.66, "mean_tensile_surface_stress_averaged_over_directions_N_per_m": 0.4, "outer_atoms_move_out_from_slab_middle_A": [{"F": 0.06}, {"F": 0.14}], "moment_within_spheres_of_topmost_atoms_μB": [{"Co": 2.48}, {"Co": 2.62}], "their_moment_within_spheres_in_the_crystal_μB": [{"Co": 2.64}, {"Co": 2.64}]}, "ground_state": {"method": "r²SCAN+U", "program": "dft", "energy_above_hull_meV_per_atom": 30, "magnetic_order": "ferromagnetic", "kind_of_order_is_decided_in_this_method": false}, "notes_on_the_results": {"notes": ["In HSE06 the crystal and the slab may have their open shells in different states, so its band edges are less sure.", "In the slab's middle, the orbitals that have a U started from the crystal's own filling. Near its faces they went on from a thinner slab's, which had started from that too. The free atoms were slightly shaken. Some or all of the outer Co ions ended in another filling than the crystal's. The outer ions' other fillings weren't searched, and one may lie lower.", "Another cut of this face gives 0.61 J/m², as the mean of its two sides.", "The remaining notes are on the crystal's structure and ground state.", "The crystal's relaxation began in space group P-31c with 18 atoms in the primitive cell, and didn't keep that symmetry.", "The magnetic order is undecided, since the lowest states are too close to rank with confidence."]}, "run_times": {"this_property": ["The learned potential PET-OMat, first guess at the structure, which DFT may not use (18 atoms): 12 s on 4 vCPUs (AMD EPYC).", "The learned potential PET-OMat, screening and relaxations of candidate slabs, 4 runs: from 57 s (at most 96 atoms, 1 face) to 7.2 min (at most 200 atoms, 3 faces) on 16 vCPUs, summing to 14 min.", "r²SCAN+U relaxation in a fixed cell, 11 runs (spin-polarised): from 32 s (18 atoms, 48 k-points, 5 steps) to 16 min (54 atoms, 8 k-points, cell with vacuum, 18 steps) on 16 vCPUs (AMD EPYC), summing to 72 min.", "r²SCAN+U single point, 14 runs (spin-polarised): from 12 s (18 atoms, 56 k-points) to 12 min (90 atoms, 8 k-points, cell with vacuum) on 16 vCPUs, summing to 36 min.", "r²SCAN+U single point, 2 runs (18 atoms, 48 k-points, spin-polarised): 33 to 46 s each on 4 vCPUs (AMD EPYC).", "r²SCAN+U single point with band energies, 3 runs (90 atoms, 8 k-points, bands at 22 k-points, spin-polarised, cell with vacuum): 5.9 to 7.6 min each on 16 vCPUs (AMD EPYC), summing to 21 min.", "r²SCAN+U single point with band energies, 2 runs (18 atoms, bands at 1 k-point, spin-polarised): 17 s (24 k-points) and 18 s (30 k-points) on 4 vCPUs (AMD EPYC).", "HSE06 single point (18 atoms, 24 k-points, spin-polarised): 41 s on 16 vCPUs (AMD EPYC).", "HSE06 single point, 3 runs (54 atoms, 3 k-points, spin-polarised, cell with vacuum): 74 min to 1.8 h each on 16 vCPUs (AMD EPYC), summing to 4.5 h.", "Together these used 111 vCPU-hours.", "These runs were for 5 cuts of its faces together."]}}